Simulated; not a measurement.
{"formula": "La2Ir2Ge", "space_group": "C2/c", "property": "Mössbauer parameters", "of": {"nucleus": "193Ir"}, "method": {"name": "r²SCAN", "program": "dft", "known_error": "These runs use's own PAW data, which differ from the ground state's."}, "notes": ["Spin–orbit coupling is left out, which can move the gradients at and beside Ir. In our tests it moved some heavy elements' by next to nothing, and Bi's in Bi₂Se₃ by over half."], "structure": {"cell": {"a": 9.984, "b": 5.7, "c": 7.985, "beta": 103.58}, "sites": [["La", "8f", 0.1473, 0.1503, 0.1478], ["Ir", "8f", 0.1335, 0.3714, 0.4962], ["Ge", "4e", 0, 0.6335, 0.25]], "relaxed_in": "r²SCAN", "starting_structure": "a calculated one from the Alexandria database"}, "values": {"sites": {"Ir": {"isomer_shift_mm_per_s": 1.32, "quadrupole_splitting_mm_per_s": 6.46, "Vzz_1e21_V_per_m2": 38.6, "asymmetry": 0.73, "Vzz_axis": "at 89° to its shortest bond (to Ge)"}}}, "ground_state": {"method": "r²SCAN", "program": "dft", "energy_above_hull_meV_per_atom": 21, "magnetic_order": "none"}, "notes_on_the_results": {"notes": ["The parameters are for atoms at rest. Velocities are for the γ ray of 73 keV. The splitting has the sign of eQVzz, for the ground level's tabulated quadrupole moment Q of +751 mb (Stone, IAEA, INDC(NDS)-0833, 2021).", "By Löwdin's projections in the DFT code, Ir's d orbitals hold 8.07 electrons, and dxy + dx²−y² − (dxz + dyz)/2 − dz² is −0.17, with z along the axis of Vzz. These counts move charge from anions to cations, so they compare only between sites with like neighbours, and to about 0.03 electron. A positive imbalance makes Vzz more positive, but uneven p orbitals, which aren't counted, often outweigh it.", "The isomer shift is against Ir metal, from the density at the nucleus by a straight line that is fitted to the measured shifts of 7 sites. So few sites make the known error itself unsure, and five of them are complex ions, which we calculated in salts of our own choice."]}, "run_times": {"this_property": ["r²SCAN single point with electric field gradients (10 atoms, 1,920 k-points): 1.8 min on 16 vCPUs (Intel Xeon).", "r²SCAN single point with electric field gradients on a coarser k-mesh as a check (10 atoms, 810 k-points): 2.1 min on 4 vCPUs (Intel Xeon).", "r²SCAN single point (10 atoms, 405 k-points): 20 s on 16 vCPUs (AMD EPYC).", "Together these used 43 vCPU-minutes."]}}